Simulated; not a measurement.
{"formula": "SrPd6Cu6", "space_group": "Immm", "property": "orbital make-up of the electronic states", "method": {"name": "r²SCAN, with Löwdin's projections of the states", "program": "our DFT code", "known_error": "In our tests on 61 crystals, our DFT code and VASP agreed within 0.05 eV on a centre and 1 point on a share nine times in ten, but another choice of orbitals often changes a share by 10 to 60% of itself, and typically moves a centre by 0.1 eV, or by 0.3 for an early metal's d and 0.7 for a metal's p."}, "notes": ["Our DFT code projects the states on free atoms' orbitals, made orthogonal by Löwdin's method, and our own script averages over energy, so counts and shares are approximate.", "A shell's centre is the mean energy of the middle 80% of its filled states, over all its element's atoms, and its marks are the means around their 10% and 90% points. Its count includes its share of the bonds, so a formally empty shell has one too.", "Energies are from the Fermi level, and states are counted down to −12 eV. A shell may have gaps between its marks, so its centre is a mean and needn't be a level. Weight in a distant band can pull a mark far out, and the centre too.", "Densities of states are of both spins, and are converged to about 5%, except beside narrow peaks and in dips. Those at the Fermi level are averaged over about 0.1 eV, so beside a steep edge they take in its tail.", "The empty d shell of Sr is projected on for the shares, and not for the counts.", "The d shell of Sr is wide enough to take in part of the neighbours' states, so its weight at the Fermi level can be too high."], "caution": "Some of these results are doubtful; see the notes after them.", "values": {"filled_shells": {"Pd 4d": {"electrons_per_atom": 9.5, "centre_eV": -2.52, "lower_mark_eV": -4.4, "upper_mark_eV": -0.8}, "Cu 3d": {"electrons_per_atom": 9.8, "centre_eV": -2.55, "lower_mark_eV": -4.0, "upper_mark_eV": -1.2}}, "states_at_the_fermi_level_per_eV_per_atom": 0.3, "mean_states_per_eV_per_atom_in_ranges_from_the_fermi_level": {"−1.5 to 0 eV": 1.53, "−0.3 to 0 eV": 0.28, "0 to 0.3 eV": 0.32, "0 to 1.5 eV": 0.29}, "shares_at_the_fermi_level_percent": {"Pd 4d": 39, "Cu 3d": 14, "Sr 4d": 7, "the rest": 41}, "states_at_the_fermi_level_per_eV_per_atom_of_its_element": {"Sr 4d": 0.26, "Pd 4d": 0.25, "Cu 3d": 0.089}}, "structure": {"cell": {"a": 4.953, "b": 8.673, "c": 8.835}, "sites": [["Sr", "2a", 0, 0, 0], ["Pd", "4g", 0, 0.3479, 0], ["Pd", "4h", 0, 0.297, 0.5], ["Pd", "4i", 0, 0, 0.3494], ["Cu", "4j", 0.5, 0, 0.2363], ["Cu", "8k", 0.25, 0.25, 0.25]], "relaxed_in": "r²SCAN", "starting_structure": "a calculated one from the Alexandria database"}, "ground_state": {"method": "r²SCAN", "program": "our DFT code", "energy_above_hull_meV_per_atom": 13, "magnetic_order": "none"}, "notes_on_the_results": {"notes": ["Within 1.5 eV of the Fermi level the density of states, per eV and atom and averaged over about 0.1 eV, is highest (2.62) at −1.00 eV. Within 1.5 eV of the Fermi level it is lowest (0.24) at +1.35 eV.", "The rest of the states lies in shells that aren't named, such as most elements' outer s, or in no orbital, as between the atoms. At the Fermi level it is so large that the named shells are a poor description. Most metals' empty p shells aren't projected on, so their neighbours' counts and shares take in part of that weight."]}, "run_times": {"this_property": ["Our DFT code, r²SCAN single point with density of states, 2 runs (13 atoms, 8×8×8 k-mesh, 15×15×15 k-mesh for the density of states): 77 s to 2.2 min each on 16 vCPUs.", "Of these, the runs added for the analysis of the shells (methods run: r²SCAN) used 35 vCPU-minutes.", "Of these, the runs added for the analysis of the Fermi level (methods run: r²SCAN) used 21 vCPU-minutes.", "A calculation may also rest on runs that weren't added for it."]}}